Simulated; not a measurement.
{"formula": "Ni7Pt5", "space_group": "C2/m", "property": "electric field gradients and quadrupole couplings", "method": {"name": "r²SCAN", "program": "our DFT code", "known_error": "These runs use our DFT code's usual PAW data, as the ground state did."}, "notes": ["The gradients are for atoms at rest. Vzz is the tensor's principal value of largest size. A coupling is the size of eQVzz/h, for the isotope's tabulated quadrupole moment Q (Stone, IAEA, INDC(NDS)-0833, 2021). A site's number counts its element's sites in the structure's order.", "Spin–orbit coupling is left out, which can move the gradients at and beside Pt. In our tests it moved some heavy elements' by next to nothing, and Bi's in Bi₂Se₃ by over half.", "The gradients are those of the magnetic state, whose order, uneven filling of the orbitals or slight distortion can give a site a gradient or an asymmetry that the structure's symmetry forbids. Where it makes a site's atoms differ, the largest is given. An NQR line leaves out the hyperfine field of that order, which would split it.", "The remaining notes are on the crystal's structure and ground state.", "Another structure of this formula, one from Alexandria in space group P2, lies 24 meV per atom below the crystal.", "r²SCAN can give a metal moments that are too large, or that the real one lacks, and can choose the wrong order."], "caution": "Some of these results are doubtful; see the notes after them.", "values": {"sites": {"Ni1": {"Vzz_1e21_V_per_m2": -2.68, "asymmetry": 0.84, "isotope": "61Ni", "quadrupole_coupling_size_MHz": 10.5, "highest_NQR_line_MHz": 5.84}, "Ni2": {"Vzz_1e21_V_per_m2": -0.2, "asymmetry": 0.3, "isotope": "61Ni", "quadrupole_coupling_size_MHz": 0.798, "highest_NQR_line_MHz": 0.405}, "Ni3": {"Vzz_1e21_V_per_m2": -1.8, "asymmetry": 0.38, "isotope": "61Ni", "quadrupole_coupling_size_MHz": 7.06, "highest_NQR_line_MHz": 3.61}, "Ni4": {"Vzz_1e21_V_per_m2": -1.41, "asymmetry": 0.08, "isotope": "61Ni", "quadrupole_coupling_size_MHz": 5.53, "highest_NQR_line_MHz": 2.77}, "Pt1": {"Vzz_1e21_V_per_m2": -8.14, "asymmetry": 0.47, "Vzz_axis": "along b (towards a neighbouring Pt)"}, "Pt2": {"Vzz_1e21_V_per_m2": 8.05, "asymmetry": 0.79, "Vzz_axis": "at 66° to its shortest bond (to Ni)"}, "Pt3": {"Vzz_1e21_V_per_m2": -3.74, "asymmetry": 0.47, "Vzz_axis": "along b (towards a neighbouring Pt)"}}}, "structure": {"cell": {"a": 13.402, "b": 2.675, "c": 9.762, "beta": 118.13}, "sites": [["Ni", "2a", 0, 0, 0], ["Ni", "4i", 0.1316, 0, 0.7459], ["Ni", "4i", 0.1671, 0, 0.4983], ["Ni", "4i", 0.47, 0, 0.7409], ["Pt", "2d", 0, 0.5, 0.5], ["Pt", "4i", 0.1961, 0, 0.258], ["Pt", "4i", 0.3421, 0, 0.0099]], "relaxed_in": "r²SCAN", "starting_structure": "a calculated one from the Alexandria database"}, "ground_state": {"method": "r²SCAN", "program": "our DFT code", "energy_above_hull_meV_per_atom": 47, "magnetic_order": "ferromagnetic"}, "notes_on_the_results": {"notes": ["At Pt3, a coarser mesh of k-points changes the gradient by 6%.", "By Löwdin's projections in our DFT code, Pt1's d orbitals hold 9.05 electrons, and dxy + dx²−y² − (dxz + dyz)/2 − dz² is +0.05, with z along the axis of Vzz; Pt2's d orbitals hold 9.05 electrons, and dxy + dx²−y² − (dxz + dyz)/2 − dz² is −0.05, with z along the axis of Vzz; Pt3's d orbitals hold 9.03 electrons, and dxy + dx²−y² − (dxz + dyz)/2 − dz² is +0.07, with z along the axis of Vzz. These counts move charge from anions to cations, so they compare only between sites with like neighbours, and to about 0.03 electron. A positive imbalance makes Vzz more positive, but uneven p orbitals, which aren't counted, often outweigh it.", "The gradient at Pt1, Pt2 and Pt3 is what is left of large parts that cancel.", "The gradient at Ni1, Ni2, Ni3 and Ni4 is less sure than the known error says. In our repeats of gradients over 0.3 × 10²¹ V/m² that passed our other checks, our DFT code's and VASP's sizes differed by over a quarter at 17 of 48 sites of Ni, against 4% of the sites of most other elements.", "At Ni1, Ni2, Ni3 and Ni4, a coarser mesh of k-points may change the gradient by up to a quarter, or by 0.04 × 10²¹ V/m² where it is small.", "We haven't compared a gradient at Pt1, Pt2 and Pt3 with measurement, so the known error doesn't cover it.", "Where the asymmetry is near 1, Vzz's sign and axis say little."]}, "run_times": {"this_property": ["Our DFT code, r²SCAN single point with electric field gradients (12 atoms, 1,344 k-points, spin-polarised): 14 min on 16 vCPUs (Intel Xeon).", "Our DFT code, r²SCAN single point with electric field gradients on a coarser k-mesh as a check (12 atoms, 576 k-points, spin-polarised): 98 s on 16 vCPUs (Intel Xeon).", "Our DFT code, r²SCAN single point (12 atoms, 576 k-points, spin-polarised): 1.8 min on 16 vCPUs (AMD EPYC).", "Together these used 4.7 vCPU-hours."]}}